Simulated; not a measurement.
{"formula": "AuTaS3", "space_group": "Pnma", "property": "Bader charges", "method": {"name": "r²SCAN, with Bader's analysis of the density", "program": "our DFT code", "known_error": "In our tests on over 100 crystals, our DFT code's and VASP's mean charges of an element differed by 0.01 e in the median, and by about 0.3 e at most, in perchlorates, where our DFT code's match a calculation with all the electrons."}, "notes": ["Sites are numbered by element in the order of the structure's list, and are given only where an element's atoms differ by 0.05 e or more.", "A Bader charge is not an oxidation state: in a salt it's usually smaller, and in an alloy it also counts how the atoms share the space.", "Our own script averages the atoms' charges, and gives any maximum of the density on a bond between two like atoms of a non-metal or metalloid to those atoms.", "The values leave out spin–orbit coupling."], "caution": "The crystal's structure or ground state is in some doubt; see the notes after the results.", "values": {"mean_charges_e": {"Au": 0.14, "Ta": 2.11, "S": -0.75}, "charges_of_unlike_sites_e": {"S1": -0.76, "S2": -0.9, "S3": -0.58}, "mean_basin_volumes_Å3": {"Au": 22.0, "Ta": 12.0, "S": 24.6}}, "structure": {"cell": {"a": 10.029, "b": 3.566, "c": 12.223}, "sites": [["Au", "4c", 0.2481, 0.25, 0.2211], ["Ta", "4c", 0.3876, 0.25, 0.8759], ["S", "4c", 0.2705, 0.25, 0.4222], ["S", "4c", 0.4329, 0.25, 0.0943], ["S", "4c", 0.4266, 0.25, 0.6914]], "relaxed_in": "r²SCAN", "starting_structure": "a calculated one from the Open Quantum Materials Database"}, "ground_state": {"method": "r²SCAN", "program": "our DFT code", "energy_above_hull_meV_per_atom": 84, "magnetic_order": "none"}, "notes_on_the_results": {"notes": ["The remaining notes are on the crystal's structure and ground state.", "Another structure of this formula, one built by analogy with a form of AgTaS₃, in space group Cmcm, lies 42 meV per atom below the crystal.", "In r²SCAN, a gap as narrow as this crystal's is often half the real one, or less."]}, "run_times": {"this_property": ["Our DFT code, r²SCAN single point with Bader charges (20 atoms, 108 k-points): 10 s on 16 vCPUs (AMD EPYC)."]}}